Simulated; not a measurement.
{"defect": "In in place of P (an antisite)", "place": "4.7 Å into the InP from interface 2, the lower cation-terminated (001) face of InP under Al₂O₃", "stack": "Al₂O₃ on In-terminated InP(001)", "series": ["In on the P site of InP in a stack of Al₂O₃ on In-terminated InP(001), by its depth at interface 2, the lower cation-terminated (001) face of InP under Al₂O₃"], "model": "The clean cell has 262 atoms and is 11.8 × 11.8 Å in the plane. It repeats 19 Å of InP and 13 Å of amorphous Al₂O₃, with no vacuum. The cell is a periodic stack of 19 Å of InP(001), at its own r²SCAN lattice in the plane, and 13 Å of amorphous Al₂O₃, of about 3.2 g/cm³. The channel's two faces have 34 In–O and 2 In–H bonds. The film has just enough oxygen to close every shell. The learned potentials NEP89 and PET-MAD melted the film and cooled it over about 140 ps, with restraints that kept the faces' chosen bonds, the layers and a small dipole, and kept it from crystallising. It was chosen from several such quenches for a clean gap and a weak field in the channel, in r²SCAN, as Al₂O₃ on cation-terminated In₀.₅Ga₀.₅As(001), whose elements were then changed. r²SCAN made and undid 12 defects in it, to let it settle, and relaxed its atoms and its period. A real interface has many local structures, and this is only one model. The disorder of so small a cell leaves a built-in field of about 0.5 V/nm in the film, in HSE06, which shifts its levels with depth.", "method": "Plane-wave PAW DFT in our DFT code, with waves that fade out about a cutoff of 510 eV and end at 561, the one k-point (¼, ¼, ¼) and 0.01 eV of Gaussian smearing. The meta-GGA r²SCAN and the screened hybrid HSE06 each relaxed all the atoms, at a fixed lattice. The learned potential PET-MAD, which knows no charge, relaxed 46 starts near this site and proposed 10 forms. Rough neutral single points, and then the relaxed states' orbitals, suggested which charges could be stable with the Fermi level between about -0.3 and 1.6 eV on HSE06's scale below. No charge past ±4 was tried, nor past ±2 in a cell that differs from the clean one only by an O atom or an added H. r²SCAN relaxed the likeliest forms, and some that were built by rule, with the charge +4, +3, +2, +1, 0, −1 or −2. In each charge that it held, it also relaxed any new form among the lowest two that another learned potential found from those forms and 32 or more distortions. That search had two rounds, whose starts and forms are counted together, repeats included. The second had more and other distortions, and handed up to twice as many forms to r²SCAN. In the end, in the model of the images, one Gaussian and its dipole were replaced, unless that gave a lower energy, by three Gaussian charges of either sign, at the defect's centre and 4 Å above and below it, which add up to its own and are fitted to the far atoms' potential. The forms were then ranked again. HSE06 relaxed the lowest of them and further starts, with the charge +4, +3, +2, +1, 0, −1 or −2. Each charge's lowest state was then solved again, in every functional, with a free spin and a search for lower electronic states. A charge counts only if it stays at the defect. Its periodic images are removed by this study's own solution of Komsa and Pasquarello's model, with a Gaussian charge and a fitted dipole between layers of calculated permittivity, lined up at the far atoms. As a check, HSE06 relaxed each state again in a cell of twice the area, without that search. A layer's band edges are calculated apart, in the same functional on a k-mesh, and lined up by the potential at its inner atoms. They are the bulk material's, and lack a thin layer's confinement, though a monolayer's are those of the lone sheet. A crystal's have r²SCAN's shift from spin–orbit coupling, which nothing else has, and a glass's lie in the tails of its bands. No energy has vibrations or temperature.", "known_errors": "Against 10 measured levels of dangling bonds at Si and SiC under SiO₂, HSE06 was 0.58 eV off on average (28% of the gap). That failed our check, as it did no better between like cases than predicting no change. On Si its +1/0 levels were on average 0.31 eV too low (28%), and its 0/−1 levels 0.13 eV too high (12%). On SiC those of a C adatom over a second-layer C, which may not be the measured centre, were 2.01 eV too high (62%). Against 46 measured levels of main-group defects in bulk crystals, placed in the middle of such stacks' channels, HSE06 gave a value for 43, and was 0.13 eV off on average (7% of the gap). That missed our marks, but beat predicting no change between like cases. Against 24 measured levels of transition metals placed likewise, HSE06 was 0.18 eV off on average (13% of the gap). That passed our check. Against 9 measured levels in insulators, which are less surely assigned, HSE06 gave a value for 7, and was 0.54 eV off on average (8% of the insulator's calculated gap), mostly too low. That missed our marks, but beat predicting no change between like cases. Against 36 measured valence offsets at insulators, HSE06 was 0.73 eV off on average (36% of their size), mostly too low. That missed our marks, but beat predicting no change between like cases. HSE06's isotropic hyperfine couplings were a median of 22% from 9 measured ones. That missed our marks, but beat predicting no change between like cases. This stack's HSE06 barrier for electrons from the valence edge of InP into amorphous Al₂O₃, as a mean over its interfaces, is 0.16 eV (4%) over the median of 2 laboratories' measurements, which span 0.6 eV. A 4×4 k-mesh moved r²SCAN's formation energies of seven defects by up to 0.03 eV (about 1%) in a stack on Si that is 12 Å wide, and a Si vacancy's by 0.18 eV (about 5%) in one of 11 Å. The search for forms had one round unless the method says two, and it can miss a lower one, above all in a glass. After one round, a harder search put some charge over 0.1 eV lower in r²SCAN in 18 of 70 random defects, by 0.55 eV on average (19% of those formation energies) and up to 1.3. After two, a third round did so in 8 of 50 others, by 0.47 eV on average (23% of those formation energies) and up to 1.0. A state with fewer than two unpaired electrons had our DFT code's light search for lower electronic states, and its standard one lowered none of 180 such states. In 139 defects, VASP's r²SCAN levels on the same structures differed by 0.02 eV on average (0.8% of the first layer's HSE06 gap).", "notes": ["In HSE06 these atoms have left their sites in the clean stack, by up to 1.7 Å: in charge +4 and +3, In263. The energies and levels of such a charge include that rearrangement.", "In charge +2 the atoms ended in different forms in HSE06 and r²SCAN, so part of their difference is one of structure.", "At a level outside the gap of InP, one of the two charges would in time give its carrier to those bands. It stays at the defect here, since this thin cell's gap is wider or its own atoms hold it."], "conventions": "Edges, levels and orbitals count from each functional's own valence edge of InP, where that layer comes nearest to the defect. A formation energy has the Fermi level there, and exchanges atoms with tetragonal In and black P. A solid element has its r²SCAN structure, a dense k-mesh, and no spin unless it's Cr, Mn, Fe, Co or Ni. A hybrid's energy for a metal is a doubtful zero, as the program often warned there of an unstable state, and its search lowered Co and Ni by 0.1 to 0.3 eV an atom. Atoms keep their numbers in the clean stack. The near atoms' places count from the defect's centre, with z across the layers. Each is at its periodic image nearest that, so a bond may cross the cell's edge. An IAO charge is an atom's charge in our DFT code's intrinsic atomic orbitals. A distortion includes any shift of whole layers against each other, which so small a cell can exaggerate.", "the_site_in_the_clean_stack_in_HSE06": {"atoms": [{"atom": "P25", "bonds_angstrom": ["In 2.555", "In 2.562", "In 2.571", "In 2.577"], "bond_angles_degrees": [108.1, 108.6, 108.7, 109.4, 109.7, 112.3], "iao_charge": -0.32}]}, "band_edges_eV": {"HSE06": {"InP": {"valence": 0.0, "conduction": 1.32}, "amorphous Al₂O₃": {"valence": -1.27, "conduction": 4.17}}, "HISS": {"InP": {"valence": 0.0, "conduction": 1.7}, "amorphous Al₂O₃": {"valence": -1.71, "conduction": 4.79}}, "TASK": {"InP": {"valence": 0.0, "conduction": 1.78}, "amorphous Al₂O₃": {"valence": -0.79, "conduction": 5.32}}, "r²SCAN": {"InP": {"valence": 0.0, "conduction": 1.0}, "amorphous Al₂O₃": {"valence": -0.72, "conduction": 3.65}}, "G₀W₀ from HSE06, in the bulk crystal, on HSE06's scale, with no like correction to the defect's levels": {"known_error": "G₀W₀'s edges aren't shown to be better than the hybrids'. It has no vertex terms or vibrations, its gap of Si is 1.41 eV, or 26% over the 1.12 measured at room temperature, and a start from r²SCAN made seven crystals' gaps 6 to 15% narrower.", "InP": {"valence": -0.57, "conduction": 0.9}}}, "lowest held charges as the Fermi level rises through the gap of InP": {"HSE06": ["+4", "+3", "+1", "0", "−1"], "HISS": ["+4", "+3", "+2", "+1", "0", "−1", "−2"], "TASK": ["+3", "+1", "0", "−1", "−2"], "r²SCAN": ["+1", "0", "−1"]}, "charge_transition_levels": [{"charges": "+4/+3", "eV": {"HSE06": 0.19, "HISS": 0.33, "TASK": -0.02, "r²SCAN": -0.08}, "against InP": {"in the gap": ["HSE06", "HISS"], "under the valence edge": ["TASK", "r²SCAN"]}, "in_HSE06": {"both_charges_can_be_the_lowest": true, "mass_weighted_distortion_angstrom_root_u": 6.0, "note": "The two charges differ in their bonds, so the distortion and any relaxation energy include that rebonding, which may have a barrier.", "from the edges of InP, eV": {"over_valence": 0.19, "under_conduction": 1.13}, "from the edges of amorphous Al₂O₃, eV": {"over_valence": 1.46, "under_conduction": 3.98}, "at the fixed atoms of charge +4": {"vertical_level_eV": 0.65, "relaxation_energy_eV": 0.46}, "at the fixed atoms of charge +3": {"vertical_level_eV": -0.32, "relaxation_energy_eV": 0.52}, "eV in a cell of twice the area": 0.16}}, {"charges": "+3/+2", "eV": {"HSE06": 0.28, "HISS": 0.44, "TASK": 0.1, "r²SCAN": -0.07}, "against InP": {"in the gap": ["HSE06", "HISS", "TASK"], "under the valence edge": ["r²SCAN"]}, "in_HSE06": {"both_charges_can_be_the_lowest": false, "mass_weighted_distortion_angstrom_root_u": 4.8, "from the edges of InP, eV": {"over_valence": 0.28, "under_conduction": 1.04}, "from the edges of amorphous Al₂O₃, eV": {"over_valence": 1.54, "under_conduction": 3.89}, "at the fixed atoms of charge +3": {"vertical_level_eV": 0.62, "relaxation_energy_eV": 0.35}, "at the fixed atoms of charge +2": {"vertical_level_eV": -0.09, "relaxation_energy_eV": 0.37}, "eV in a cell of twice the area": 0.26}}, {"charges": "+3/+1", "eV": {"HSE06": 0.27, "HISS": 0.45, "TASK": 0.02, "r²SCAN": -0.05}, "against InP": {"in the gap": ["HSE06", "HISS", "TASK"], "under the valence edge": ["r²SCAN"]}, "in_HSE06": {"both_charges_can_be_the_lowest": true, "mass_weighted_distortion_angstrom_root_u": 20.4, "note": "The two charges differ in their bonds, so the distortion and any relaxation energy include that rebonding, which may have a barrier.", "from the edges of InP, eV": {"over_valence": 0.27, "under_conduction": 1.05}, "from the edges of amorphous Al₂O₃, eV": {"over_valence": 1.54, "under_conduction": 3.9}, "eV in a cell of twice the area": 0.32}}, {"charges": "+2/+1", "eV": {"HSE06": 0.27, "HISS": 0.46, "TASK": -0.06, "r²SCAN": -0.04}, "against InP": {"in the gap": ["HSE06", "HISS"], "under the valence edge": ["TASK", "r²SCAN"]}, "in_HSE06": {"both_charges_can_be_the_lowest": false, "mass_weighted_distortion_angstrom_root_u": 19.3, "note": "The two charges differ in their bonds, so the distortion and any relaxation energy include that rebonding, which may have a barrier.", "note_on_the_distortion": "Its largest move is In6's, about 6 Å from the defect, and may be a rearrangement of the stack's own. The atoms within 5 Å of the defect give 13.1 Å√u.", "from the edges of InP, eV": {"over_valence": 0.27, "under_conduction": 1.05}, "from the edges of amorphous Al₂O₃, eV": {"over_valence": 1.54, "under_conduction": 3.9}, "at the fixed atoms of charge +2": {"vertical_level_eV": 1.4, "relaxation_energy_eV": 1.13}, "at the fixed atoms of charge +1": {"vertical_level_eV": -0.09, "relaxation_energy_eV": 0.36}, "eV in a cell of twice the area": 0.37}}, {"charges": "+1/0", "eV": {"HSE06": 0.51, "HISS": 0.63, "TASK": 0.41, "r²SCAN": 0.29}, "against InP": {"in the gap": ["HSE06", "HISS", "TASK", "r²SCAN"]}, "in_HSE06": {"both_charges_can_be_the_lowest": true, "mass_weighted_distortion_angstrom_root_u": 4.0, "from the edges of InP, eV": {"over_valence": 0.51, "under_conduction": 0.81}, "from the edges of amorphous Al₂O₃, eV": {"over_valence": 1.78, "under_conduction": 3.66}, "at the fixed atoms of charge +1": {"vertical_level_eV": 0.8, "relaxation_energy_eV": 0.3}, "at the fixed atoms of charge 0": {"vertical_level_eV": 0.23, "relaxation_energy_eV": 0.28}, "eV in a cell of twice the area": 0.53}}, {"charges": "0/−1", "eV": {"HSE06": 0.98, "HISS": 1.09, "TASK": 0.9, "r²SCAN": 0.74}, "against InP": {"in the gap": ["HSE06", "HISS", "TASK", "r²SCAN"]}, "in_HSE06": {"both_charges_can_be_the_lowest": true, "mass_weighted_distortion_angstrom_root_u": 4.6, "from the edges of InP, eV": {"over_valence": 0.98, "under_conduction": 0.34}, "from the edges of amorphous Al₂O₃, eV": {"over_valence": 2.24, "under_conduction": 3.19}, "at the fixed atoms of charge 0": {"vertical_level_eV": 1.31, "relaxation_energy_eV": 0.33}, "at the fixed atoms of charge −1": {"vertical_level_eV": 0.71, "relaxation_energy_eV": 0.26}, "eV in a cell of twice the area": 0.95}}, {"charges": "−1/−2", "eV": {"HSE06": 1.4, "HISS": 1.59, "TASK": 1.39, "r²SCAN": 1.18}, "against InP": {"over the conduction edge": ["HSE06", "r²SCAN"], "in the gap": ["HISS", "TASK"]}, "in_HSE06": {"both_charges_can_be_the_lowest": true, "mass_weighted_distortion_angstrom_root_u": 3.6, "from the edges of InP, eV": {"over_valence": 1.4, "under_conduction": -0.08}, "from the edges of amorphous Al₂O₃, eV": {"over_valence": 2.67, "under_conduction": 2.77}, "at the fixed atoms of charge −1": {"vertical_level_eV": 1.66, "relaxation_energy_eV": 0.26}, "at the fixed atoms of charge −2": {"vertical_level_eV": 1.14, "relaxation_energy_eV": 0.26}, "eV in a cell of twice the area": 1.36}}], "U = E(q+1) + E(q−1) − 2E(q), in eV, by q": {"+3": {"HSE06": 0.08, "HISS": 0.11, "TASK": 0.12, "r²SCAN": 0.02}, "+2": {"HSE06": -0.01, "HISS": 0.02, "TASK": -0.17, "r²SCAN": 0.03}, "+1": {"HSE06": 0.24, "HISS": 0.17, "TASK": 0.47, "r²SCAN": 0.34}, "0": {"HSE06": 0.47, "HISS": 0.46, "TASK": 0.49, "r²SCAN": 0.44}, "−1": {"HSE06": 0.43, "HISS": 0.5, "TASK": 0.49, "r²SCAN": 0.44}}, "charge_states": [{"charge": "+4", "formation_energy_eV": {"HSE06": 1.5, "HISS": 1.0, "r²SCAN": 2.47}, "in_HSE06": {"net_spin_moment_mu_B": 0, "atoms": [{"atom": "In263", "bonds_angstrom": {"P14": 2.623, "P11": 2.786, "In35": 2.936, "In20": 3.149}, "bond_angles_degrees": [52.2, 86.3, 113.7, 122.3, 123.2, 125.6], "iao_charge": 0.21}, {"atom": "In6", "bonds_angstrom": {"O165": 2.115, "O117": 2.142, "O126": 2.155, "P13": 2.539}, "bond_angles_degrees": [78.0, 91.3, 104.9, 118.0, 118.9, 141.0], "iao_charge": 1.08, "iao_charge_in_the_clean_stack": 0.84}, {"atom": "P14", "bonds_angstrom": {"In17": 2.485, "In24": 2.551, "In3": 2.577, "In263": 2.623}, "bond_angles_degrees": [79.7, 88.9, 94.3, 114.0, 121.5, 123.8], "iao_charge": -0.31, "iao_charge_in_the_clean_stack": -0.34}], "new_bonds_angstrom": {"In6–O165": 2.12, "In8–O175": 2.38, "P11–In263": 2.79, "P14–In263": 2.62, "In20–In263": 3.15, "In35–In263": 2.94, "Al220–O228": 1.99}, "broken_bonds_angstrom": {"In6–P14": 4.27}, "largest_move_of_a_host_atom_angstrom": {"within 5 Å": 0.83, "beyond": 1.28}, "localised_orbitals": [{"eV": 0.56, "spin": "both", "filling": 0.0, "share_on_the_near_atoms": 0.69, "largest_shares": {"In20": 0.19, "In263": 0.17, "In35": 0.09, "P32": 0.07}}], "included_correction_for_periodic_images_eV": 0.88, "near_atoms_angstrom": {"In263": [-0.91, 0.88, -0.74], "In20": [2.04, 1.59, -1.56], "In35": [-1.57, 1.61, 2.03], "In34": [1.83, -1.76, 2.01], "In17": [-1.89, -2.11, -1.65], "P14": [-2.74, 0.09, -2.45], "P11": [-0.08, 2.64, -2.72], "P9": [0.09, -3.1, -2.71], "P32": [-2.92, 2.93, 0.26], "P28": [3.0, 2.87, 0.33], "P26": [3.09, -2.94, 0.19], "P10": [3.05, -0.09, -3.08], "P46": [-2.94, -0.11, 3.21], "P30": [-3.05, -3.14, 0.27], "P41": [0.02, -3.03, 3.18], "P43": [0.1, 2.93, 3.3], "P42": [3.04, -0.02, 3.28], "In24": [-4.48, 1.41, -1.13], "In3": [-1.72, 1.38, -4.43], "O126": [-2.78, -2.93, -5.53], "P13": [-5.88, -3.05, -2.93], "In6": [-4.84, -2.44, -5.17], "O117": [-5.48, -0.43, -5.54], "O165": [-5.26, -2.49, -7.24]}}, "change of HSE06's formation energy in a cell of twice the area, eV": 0.01, "higher_forms_without_the_electronic_search": {"r²SCAN": [{"eV_higher": 0.3, "net_spin_moment_mu_B": 0, "new_bonds_angstrom": {"In2–O121": 2.41, "In8–O175": 2.26, "P11–In263": 2.76, "In17–In263": 3.07, "In35–In263": 3.08, "O165–Al213": 2.19, "Al220–O228": 1.98}}, {"eV_higher": 0.5, "net_spin_moment_mu_B": 0, "new_bonds_angstrom": {"In2–O121": 2.23, "In5–H122": 2.01, "In8–O175": 2.21, "P11–In263": 2.72, "P15–In20": 2.7, "In20–In23": 3.22, "In20–In263": 3.25, "P28–In263": 2.85, "In35–In263": 3.05, "O165–Al213": 2.11, "Al220–O228": 1.98}, "broken_bonds_angstrom": {"In1–O121": 2.66, "P11–In20": 3.11}}]}}, {"charge": "+3", "formation_energy_eV": {"HSE06": 1.7, "HISS": 1.33, "r²SCAN": 2.38}, "in_HSE06": {"net_spin_moment_mu_B": 1, "atoms": [{"atom": "In263", "bonds_angstrom": {"P14": 2.637, "In20": 2.842, "In35": 2.858, "P11": 2.903, "In17": 3.218}, "iao_charge": 0.15}, {"atom": "In6", "bonds_angstrom": {"O165": 2.127, "O117": 2.137, "O126": 2.15, "P13": 2.534}, "bond_angles_degrees": [77.8, 91.0, 106.0, 117.2, 119.1, 140.6], "iao_charge": 1.07, "iao_charge_in_the_clean_stack": 0.84}, {"atom": "P14", "bonds_angstrom": {"In17": 2.477, "In24": 2.554, "In3": 2.587, "In263": 2.637}, "bond_angles_degrees": [77.9, 95.8, 97.3, 112.3, 122.5, 125.2], "iao_charge": -0.3, "iao_charge_in_the_clean_stack": -0.34}], "new_bonds_angstrom": {"In6–O165": 2.13, "In8–O175": 2.46, "P11–In263": 2.9, "P14–In263": 2.64, "In17–In263": 3.22, "In20–In263": 2.84, "In35–In263": 2.86, "Al220–O228": 2.0}, "broken_bonds_angstrom": {"In6–P14": 4.37}, "largest_move_of_a_host_atom_angstrom": {"within 5 Å": 0.91, "beyond": 1.27}, "hirshfeld_spins": {"In263": 0.21, "In20": 0.17, "In35": 0.13, "P32": 0.08}, "hyperfine_couplings_MHz": [{"atom": "In20", "isotope": "In-115", "isotropic": 729.2, "principal_values": [656.0, 660.0, 871.6]}, {"atom": "In35", "isotope": "In-115", "isotropic": 350.2, "principal_values": [283.8, 288.1, 478.7]}, {"atom": "In263", "isotope": "In-115", "isotropic": -339.6, "principal_values": [-461.3, -442.3, -115.3]}, {"atom": "P32", "isotope": "P-31", "isotropic": 105.9, "principal_values": [74.0, 76.1, 167.7]}], "localised_orbitals": [{"eV": -0.22, "spin": "up", "filling": 1.0, "share_on_the_near_atoms": 0.7, "largest_shares": {"In263": 0.19, "In20": 0.13, "In35": 0.1, "P32": 0.08}}, {"eV": 0.53, "spin": "down", "filling": 0.0, "share_on_the_near_atoms": 0.75, "largest_shares": {"In263": 0.2, "In20": 0.15, "In35": 0.12, "P32": 0.07}}], "included_correction_for_periodic_images_eV": 0.56, "near_atoms_angstrom": {"In263": [-0.68, 0.63, -0.67], "In20": [1.95, 1.39, -1.45], "In35": [-1.56, 1.56, 1.88], "In34": [1.8, -1.72, 1.97], "In17": [-1.92, -2.16, -1.68], "P14": [-2.63, 0.11, -2.36], "P11": [-0.1, 2.66, -2.66], "P9": [0.09, -3.11, -2.72], "P28": [2.98, 2.86, 0.3], "P26": [3.07, -2.92, 0.17], "P32": [-2.98, 3.01, 0.29], "P46": [-2.96, -0.07, 3.2], "P41": [0.01, -3.0, 3.17], "P43": [0.04, 2.92, 3.26], "P30": [-3.07, -3.14, 0.28], "P10": [3.1, -0.07, -3.11], "P42": [3.02, 0.0, 3.26], "In24": [-4.42, 1.42, -1.09], "In3": [-1.69, 1.42, -4.37], "O126": [-2.77, -2.91, -5.52], "P13": [-5.87, -3.05, -2.93], "In6": [-4.84, -2.43, -5.16], "O117": [-5.45, -0.42, -5.56], "O165": [-5.26, -2.5, -7.24]}}, "change of HSE06's formation energy in a cell of twice the area, eV": -0.02, "higher_forms_without_the_electronic_search": {"r²SCAN": [{"eV_higher": 0.29, "net_spin_moment_mu_B": 1, "new_bonds_angstrom": {"In8–O175": 2.31, "In17–In263": 2.96, "In20–In263": 2.91, "In34–In263": 3.2, "In35–In263": 3.13, "O165–Al213": 2.22, "Al220–O228": 1.99}}, {"eV_higher": 0.35, "net_spin_moment_mu_B": 1, "new_bonds_angstrom": {"In6–O165": 2.3, "In8–O175": 2.42, "P11–In263": 2.86, "In17–In263": 2.91, "In20–In263": 2.93, "In35–In263": 3.04, "Al220–O228": 2.04}, "broken_bonds_angstrom": {"In6–P14": 2.96}}, {"eV_higher": 0.43, "net_spin_moment_mu_B": 1, "new_bonds_angstrom": {"In2–O121": 2.24, "In4–In20": 2.98, "In5–H122": 2.0, "In8–O175": 2.24, "P11–In263": 2.66, "P15–In20": 2.78, "In20–In23": 3.17, "P28–In263": 2.78, "In35–In263": 3.02, "O165–Al213": 2.12, "Al220–O228": 2.0}, "broken_bonds_angstrom": {"In1–O121": 2.73, "P11–In20": 3.15}}]}}, {"charge": "+2", "formation_energy_eV": {"HSE06": 1.98, "HISS": 1.77, "r²SCAN": 2.31}, "in_HSE06": {"net_spin_moment_mu_B": 0, "atoms": [{"atom": "In263", "bonds_angstrom": {"P14": 2.684, "In20": 2.716, "In35": 2.753, "In17": 3.178}, "bond_angles_degrees": [48.8, 109.3, 117.5, 119.4, 120.5, 121.0], "iao_charge": 0.06}, {"atom": "In6", "bonds_angstrom": {"O117": 2.131, "O165": 2.14, "O126": 2.145, "P13": 2.529}, "bond_angles_degrees": [77.6, 90.6, 107.4, 116.4, 119.2, 140.1], "iao_charge": 1.07, "iao_charge_in_the_clean_stack": 0.84}, {"atom": "P14", "bonds_angstrom": {"In17": 2.462, "In24": 2.557, "In3": 2.59, "In263": 2.684}, "bond_angles_degrees": [76.1, 98.8, 100.5, 111.2, 122.9, 125.7], "iao_charge": -0.3, "iao_charge_in_the_clean_stack": -0.34}], "new_bonds_angstrom": {"In6–O165": 2.14, "P14–In263": 2.68, "In17–In263": 3.18, "In20–In263": 2.72, "In35–In263": 2.75, "Al220–O228": 2.02}, "broken_bonds_angstrom": {"In6–P14": 4.43}, "largest_move_of_a_host_atom_angstrom": {"within 5 Å": 0.94, "beyond": 1.25}, "localised_orbitals": [{"eV": 0.02, "spin": "both", "filling": 1.0, "share_on_the_near_atoms": 0.71, "largest_shares": {"In263": 0.19, "In20": 0.14, "In35": 0.12, "P32": 0.07}}, {"eV": 1.32, "spin": "both", "filling": 0.0, "share_on_the_near_atoms": 0.65, "largest_shares": {"In263": 0.18, "In17": 0.13, "In34": 0.11, "P11": 0.05}}], "included_correction_for_periodic_images_eV": 0.27, "near_atoms_angstrom": {"In263": [-0.56, 0.45, -0.56], "In20": [1.92, 1.19, -1.4], "In35": [-1.55, 1.48, 1.79], "In34": [1.75, -1.66, 1.9], "In17": [-1.93, -2.17, -1.71], "P14": [-2.57, 0.13, -2.31], "P11": [-0.1, 2.66, -2.59], "P28": [2.95, 2.83, 0.26], "P9": [0.1, -3.12, -2.73], "P26": [3.06, -2.9, 0.15], "P32": [-3.01, 3.05, 0.34], "P41": [-0.01, -2.96, 3.15], "P43": [-0.01, 2.91, 3.24], "P30": [-3.06, -3.11, 0.29], "P46": [-3.0, -0.04, 3.22], "P42": [3.0, 0.02, 3.24], "P10": [3.17, -0.06, -3.16], "In24": [-4.38, 1.44, -1.06], "In3": [-1.66, 1.47, -4.33], "O126": [-2.77, -2.9, -5.52], "P13": [-5.86, -3.06, -2.93], "In6": [-4.82, -2.42, -5.15], "O117": [-5.42, -0.42, -5.57], "O165": [-5.24, -2.5, -7.24]}}, "change of HSE06's formation energy in a cell of twice the area, eV": -0.04, "higher_forms_without_the_electronic_search": {"HSE06": [{"eV_higher": 0.07, "net_spin_moment_mu_B": 0, "new_bonds_angstrom": {"In8–O175": 2.38, "In17–In263": 2.78, "In20–In263": 2.75, "In34–In263": 3.24, "Al220–O228": 2.01}}], "r²SCAN": [{"eV_higher": 0.04, "net_spin_moment_mu_B": 0, "new_bonds_angstrom": {"In6–O165": 2.42, "In17–In263": 2.8, "In20–In263": 2.8, "In34–In263": 3.15, "In35–In263": 3.11}}, {"eV_higher": 0.09, "net_spin_moment_mu_B": 0, "new_bonds_angstrom": {"In6–O165": 2.15, "P14–In263": 2.71, "In17–In263": 3.15, "In20–In263": 2.72, "In35–In263": 2.76, "Al220–O228": 2.02}, "broken_bonds_angstrom": {"In6–P14": 4.4}}, {"eV_higher": 0.58, "net_spin_moment_mu_B": 0, "new_bonds_angstrom": {"In2–O121": 2.19, "In4–In20": 2.77, "In5–H122": 2.08, "In6–O165": 2.15, "In8–O175": 2.36, "P11–P14": 2.28, "P11–In263": 2.77, "In17–In263": 2.86, "In20–In263": 3.16, "In34–In263": 3.16, "In35–In263": 2.76, "Al220–O228": 2.02}, "broken_bonds_angstrom": {"In1–O121": 3.33, "In2–O118": 2.8, "In4–P11": 3.56, "In6–P14": 4.88}}]}}, {"charge": "+1", "formation_energy_eV": {"HSE06": 2.25, "HISS": 2.23, "r²SCAN": 2.27}, "in_HSE06": {"net_spin_moment_mu_B": 1, "atoms": [{"atom": "In263", "bonds_angstrom": {"In20": 2.748, "In17": 2.766, "In35": 2.878, "In34": 3.181}, "bond_angles_degrees": [94.9, 99.9, 107.9, 110.4, 118.0, 122.1], "iao_charge": -0.03}], "new_bonds_angstrom": {"In17–In263": 2.77, "In20–In263": 2.75, "In34–In263": 3.18, "In35–In263": 2.88}, "largest_move_of_a_host_atom_angstrom": {"within 5 Å": 0.46, "beyond": 0.17}, "hirshfeld_spins": {"In263": 0.28, "In35": 0.17, "In17": 0.1, "P43": 0.06}, "hyperfine_couplings_MHz": [{"atom": "In35", "isotope": "In-115", "isotropic": 456.3, "principal_values": [373.2, 375.0, 620.7]}, {"atom": "In17", "isotope": "In-115", "isotropic": 222.2, "principal_values": [174.0, 177.3, 315.3]}, {"atom": "In263", "isotope": "In-115", "isotropic": -153.4, "principal_values": [-304.7, -288.2, 132.6]}, {"atom": "P9", "isotope": "P-31", "isotropic": 82.9, "principal_values": [62.2, 64.5, 122.0]}], "localised_orbitals": [{"eV": -0.19, "spin": "up", "filling": 1.0, "share_on_the_near_atoms": 0.73, "largest_shares": {"In263": 0.22, "In20": 0.12, "In17": 0.1, "P28": 0.05}}, {"eV": -0.07, "spin": "down", "filling": 1.0, "share_on_the_near_atoms": 0.75, "largest_shares": {"In263": 0.23, "In20": 0.14, "In17": 0.09, "P28": 0.05}}, {"eV": -0.04, "spin": "up", "filling": 1.0, "share_on_the_near_atoms": 0.72, "largest_shares": {"In263": 0.22, "In35": 0.12, "In17": 0.06, "P9": 0.06}}, {"eV": 0.72, "spin": "down", "filling": 0.0, "share_on_the_near_atoms": 0.78, "largest_shares": {"In263": 0.24, "In35": 0.14, "In17": 0.09, "P43": 0.05}}, {"eV": 0.99, "spin": "up", "filling": 0.0, "share_on_the_near_atoms": 0.78, "largest_shares": {"In263": 0.23, "In34": 0.2, "P11": 0.07, "P41": 0.06}}, {"eV": 1.09, "spin": "down", "filling": 0.0, "share_on_the_near_atoms": 0.78, "largest_shares": {"In263": 0.23, "In34": 0.2, "P26": 0.06, "P11": 0.06}}], "included_correction_for_periodic_images_eV": 0.05, "near_atoms_angstrom": {"In263": [0.0, 0.07, -0.07], "In17": [-1.7, -1.61, -1.46], "In20": [2.07, 1.39, -1.3], "In35": [-1.57, 1.52, 1.86], "In34": [1.87, -1.6, 1.89], "P11": [-0.07, 2.54, -2.53], "P9": [0.05, -3.01, -2.68], "P32": [-2.95, 2.9, 0.22], "P30": [-2.96, -2.98, 0.25], "P14": [-3.13, -0.1, -2.9], "P41": [0.08, -2.92, 3.13], "P26": [3.11, -2.94, 0.17], "P28": [3.1, 2.99, 0.33], "P43": [0.05, 2.93, 3.23], "P46": [-2.96, -0.05, 3.25], "P10": [3.19, 0.0, -3.05], "P42": [3.1, 0.05, 3.27]}}, "change of HSE06's formation energy in a cell of twice the area, eV": 0.06, "higher_forms_without_the_electronic_search": {"r²SCAN": [{"eV_higher": 0.57, "net_spin_moment_mu_B": 1, "new_bonds_angstrom": {"In6–O165": 2.17, "P14–In263": 2.82, "In17–In263": 3.03, "In20–In263": 2.73, "In34–In263": 3.0, "In35–In263": 2.76, "Al220–O228": 2.02}, "broken_bonds_angstrom": {"In6–P14": 4.59}}]}}, {"charge": "0", "formation_energy_eV": {"HSE06": 2.76, "HISS": 2.86, "r²SCAN": 2.57}, "in_HSE06": {"net_spin_moment_mu_B": 0, "atoms": [{"atom": "In263", "bonds_angstrom": {"In17": 2.685, "In20": 2.724, "In35": 2.751, "In34": 3.034}, "bond_angles_degrees": [96.5, 97.4, 112.0, 114.7, 115.8, 117.9], "iao_charge": -0.15}], "new_bonds_angstrom": {"In17–In263": 2.69, "In20–In263": 2.72, "In34–In263": 3.03, "In35–In263": 2.75}, "largest_move_of_a_host_atom_angstrom": {"within 5 Å": 0.37, "beyond": 0.12}, "localised_orbitals": [{"eV": 0.19, "spin": "both", "filling": 1.0, "share_on_the_near_atoms": 0.76, "largest_shares": {"In263": 0.22, "In20": 0.13, "In17": 0.09, "P28": 0.05}}, {"eV": 0.31, "spin": "both", "filling": 1.0, "share_on_the_near_atoms": 0.76, "largest_shares": {"In263": 0.22, "In35": 0.13, "In17": 0.08, "P9": 0.05}}, {"eV": 1.23, "spin": "both", "filling": 0.0, "share_on_the_near_atoms": 0.78, "largest_shares": {"In263": 0.22, "In34": 0.19, "P26": 0.06, "P11": 0.05}}], "included_correction_for_periodic_images_eV": 0.0, "near_atoms_angstrom": {"In263": [0.0, 0.0, 0.0], "In17": [-1.59, -1.56, -1.5], "In20": [1.99, 1.3, -1.34], "In35": [-1.42, 1.41, 1.89], "In34": [1.81, -1.51, 1.91], "P11": [-0.07, 2.58, -2.55], "P32": [-2.9, 2.85, 0.29], "P9": [0.05, -3.07, -2.73], "P30": [-2.93, -2.94, 0.22], "P26": [3.07, -2.9, 0.21], "P28": [3.05, 2.94, 0.3], "P14": [-3.12, -0.08, -2.91], "P41": [0.07, -2.91, 3.15], "P43": [0.05, 2.98, 3.28], "P46": [-2.97, -0.03, 3.29], "P10": [3.21, -0.02, -3.08], "P42": [3.12, 0.07, 3.31]}}, "change of HSE06's formation energy in a cell of twice the area, eV": 0.08}, {"charge": "−1", "formation_energy_eV": {"HSE06": 3.73, "HISS": 3.95, "r²SCAN": 3.31}, "in_HSE06": {"net_spin_moment_mu_B": 1, "atoms": [{"atom": "In263", "bonds_angstrom": {"In17": 2.675, "In20": 2.691, "In35": 2.73, "In34": 2.768}, "bond_angles_degrees": [102.3, 104.3, 109.1, 110.5, 113.9, 116.6], "iao_charge": -0.29}], "new_bonds_angstrom": {"In17–In263": 2.68, "In20–In263": 2.69, "In34–In263": 2.77, "In35–In263": 2.73}, "largest_move_of_a_host_atom_angstrom": {"within 5 Å": 0.21, "beyond": 0.1}, "hirshfeld_spins": {"In263": 0.26, "In34": 0.18, "In35": 0.09, "P26": 0.07}, "hyperfine_couplings_MHz": [{"atom": "In34", "isotope": "In-115", "isotropic": 941.3, "principal_values": [853.6, 858.4, 1111.7]}, {"atom": "In35", "isotope": "In-115", "isotropic": 475.5, "principal_values": [434.1, 439.6, 553.0]}, {"atom": "In263", "isotope": "In-115", "isotropic": -80.8, "principal_values": [-214.6, -211.1, 183.4]}, {"atom": "P26", "isotope": "P-31", "isotropic": 82.2, "principal_values": [54.3, 56.0, 136.5]}], "localised_orbitals": [{"eV": 0.55, "spin": "up", "filling": 1.0, "share_on_the_near_atoms": 0.76, "largest_shares": {"In263": 0.21, "In17": 0.11, "In34": 0.07, "In35": 0.06}}, {"eV": 0.6, "spin": "down", "filling": 1.0, "share_on_the_near_atoms": 0.76, "largest_shares": {"In263": 0.21, "In20": 0.14, "In17": 0.09, "P28": 0.05}}, {"eV": 0.69, "spin": "down", "filling": 1.0, "share_on_the_near_atoms": 0.77, "largest_shares": {"In263": 0.22, "In17": 0.1, "In35": 0.1, "P9": 0.05}}, {"eV": 0.8, "spin": "up", "filling": 1.0, "share_on_the_near_atoms": 0.78, "largest_shares": {"In263": 0.22, "In34": 0.12, "In35": 0.08, "P26": 0.06}}, {"eV": 1.58, "spin": "down", "filling": 0.0, "share_on_the_near_atoms": 0.79, "largest_shares": {"In263": 0.22, "In34": 0.17, "In35": 0.09, "P26": 0.06}}], "included_correction_for_periodic_images_eV": 0.05, "near_atoms_angstrom": {"In263": [0.08, -0.1, 0.14], "In17": [-1.55, -1.52, -1.43], "In20": [1.81, 1.32, -1.35], "In35": [-1.42, 1.42, 1.84], "In34": [1.68, -1.53, 1.88], "P11": [-0.07, 2.68, -2.63], "P9": [0.04, -3.06, -2.71], "P32": [-2.91, 2.87, 0.27], "P30": [-2.92, -2.95, 0.24], "P28": [3.02, 2.91, 0.28], "P14": [-3.08, -0.05, -2.88], "P26": [3.1, -2.93, 0.26], "P10": [3.18, 0.01, -3.04], "P46": [-2.94, -0.04, 3.28], "P43": [0.06, 2.95, 3.28], "P41": [0.09, -3.01, 3.24], "P42": [3.11, 0.0, 3.31]}}, "change of HSE06's formation energy in a cell of twice the area, eV": 0.06, "higher_forms_without_the_electronic_search": {"r²SCAN": [{"eV_higher": 0.3, "net_spin_moment_mu_B": 1, "new_bonds_angstrom": {"In2–O121": 2.32, "In5–H122": 2.02, "In17–O118": 2.22, "In17–In263": 2.72, "In20–In263": 2.83, "In34–In263": 2.76, "In35–In263": 2.74}, "broken_bonds_angstrom": {"In1–O121": 2.97, "In3–O118": 3.18, "In17–P30": 3.47}}]}}, {"charge": "−2", "formation_energy_eV": {"HSE06": 5.14, "HISS": 5.54, "r²SCAN": 4.48}, "in_HSE06": {"net_spin_moment_mu_B": 0, "atoms": [{"atom": "In263", "bonds_angstrom": {"In34": 2.643, "In17": 2.66, "In35": 2.665, "In20": 2.669}, "bond_angles_degrees": [107.0, 108.0, 108.3, 108.7, 109.4, 115.3], "iao_charge": -0.41}], "new_bonds_angstrom": {"In17–In263": 2.66, "In20–In263": 2.67, "In34–In263": 2.64, "In35–In263": 2.66}, "largest_move_of_a_host_atom_angstrom": {"within 5 Å": 0.14, "beyond": 0.12}, "localised_orbitals": [{"eV": 0.91, "spin": "both", "filling": 1.0, "share_on_the_near_atoms": 0.75, "largest_shares": {"In263": 0.2, "In20": 0.15, "In17": 0.07, "In35": 0.05}}, {"eV": 0.99, "spin": "both", "filling": 1.0, "share_on_the_near_atoms": 0.77, "largest_shares": {"In263": 0.21, "In17": 0.14, "In35": 0.07, "In34": 0.06}}, {"eV": 1.24, "spin": "both", "filling": 1.0, "share_on_the_near_atoms": 0.8, "largest_shares": {"In263": 0.21, "In34": 0.14, "In35": 0.1, "P26": 0.07}}], "included_correction_for_periodic_images_eV": 0.19, "near_atoms_angstrom": {"In263": [0.1, -0.13, 0.23], "In20": [1.69, 1.35, -1.32], "In17": [-1.5, -1.51, -1.38], "In35": [-1.4, 1.49, 1.72], "In34": [1.63, -1.6, 1.81], "P11": [-0.09, 2.73, -2.66], "P9": [0.05, -3.06, -2.7], "P30": [-2.91, -2.95, 0.26], "P32": [-2.96, 2.93, 0.25], "P14": [-3.05, -0.04, -2.86], "P28": [3.01, 2.91, 0.29], "P10": [3.15, 0.04, -2.99], "P46": [-2.9, -0.01, 3.25], "P26": [3.16, -2.99, 0.28], "P43": [0.06, 2.96, 3.28], "P41": [0.11, -3.07, 3.28], "P42": [3.09, -0.07, 3.29]}}, "change of HSE06's formation energy in a cell of twice the area, eV": 0.01, "higher_forms_without_the_electronic_search": {"r²SCAN": [{"eV_higher": 1.18, "net_spin_moment_mu_B": 0, "new_bonds_angstrom": {"In4–In20": 2.73, "P11–In263": 2.79, "In17–In263": 2.74, "In34–In263": 2.88, "In35–In263": 2.76}, "broken_bonds_angstrom": {"P11–In20": 3.17}}]}}], "to_add_to_HSE06's_formation_energies_eV": {"with P from InP that is in equilibrium with the element In": -0.67, "with In from InP that is in equilibrium with the element P": 0.67}, "agreement_of_the_functionals": {"formation_energies_of_one_sign": "7 of 7"}, "run_times": ["r²SCAN relaxation in our DFT code (262 atoms): 101 s on 16 vCPUs (AMD EPYC).", "search of the defect's forms with the learned potential PET-MAD, 2 runs (262 atoms): 155 to 283 s each on 16 vCPUs (AMD EPYC).", "r²SCAN single point with a search for lower states in our DFT code (262 atoms): 168 s on 16 vCPUs (AMD EPYC).", "r²SCAN rough single points on the proposed forms in our DFT code, 2 runs (262 atoms): 47 to 179 s each on 16 vCPUs (AMD EPYC 9755).", "r²SCAN relaxation in our DFT code, 50 runs (262 atoms): 12 to 54 s each on one H100.", "relaxations with a learned potential, and not DFT, 14 runs (262 atoms): 7 to 15 s each on one shared H100.", "r²SCAN single point with a search for lower states in our DFT code, 8 runs (262 atoms): 14 to 36 s each on one H100.", "HSE06 relaxation in our DFT code (262 atoms): 233 s on 32 vCPUs (AMD EPYC).", "HSE06 single point with a search for lower states in our DFT code (262 atoms): 54 s on one H200.", "HSE06 relaxation in our DFT code, 15 runs (262 to 524 atoms): 18 to 135 s each on one H100.", "HSE06 single point with a search for lower states in our DFT code, 19 runs (262 atoms): 45 to 90 s each on one H100.", "HISS single point with a search for lower states in our DFT code, 7 runs (262 atoms): 62 to 86 s each on one H100.", "HISS single point with a search for lower states in our DFT code (262 atoms): 61 s on one H200.", "TASK single point with a search for lower states in our DFT code, 7 runs (262 atoms): 15 to 24 s each on one H100.", "TASK single point with a search for lower states in our DFT code (262 atoms): 163 s on 16 vCPUs (AMD EPYC).", "HSE06 relaxation in our DFT code (524 atoms): 54 s on one H200."]}